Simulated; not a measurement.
{"fragment": "CH3CH2CH3", "formula": "C3H8", "face": "W(110)", "about": "Part of a network of reactions for the thermal atomic layer deposition of W on itself. The slab was cut from the crystal at rev-vdW-DF2's lattice (a = 3.172 Å), and is 6.7 Å thick, with its lowest 50% of atoms held. In rev-vdW-DF2's tests of this slab with Cl, CO and an adatom, a finer k-mesh than the energies' moved an energy of adsorption by up to 0.04 eV (2.1%), a wider cell (where the site was the same) by 0.010 eV (0.5%), and more held layers by 0.02 eV (0.8%), where the percentages are of those energies' mean size.", "method": "Plane-wave PAW DFT. rev-vdW-DF2 made the structures and vibrations, from starts that learned potentials proposed, and r²SCAN+rVV10, optB88-vdW and RPBE are single points on those structures. optB88-vdW is close kin to rev-vdW-DF2, so their agreement shows little, and RPBE has no dispersion, so it binds large fragments too weakly. A star marks what is adsorbed. Each fragment is alone in its cell on a clean face, where a film that grows is crowded and rough. Energies are electronic, with no zero-point energy unless they say so. The slab is W64, with its lowest 32 atoms held, in a cell of 1.14 nm² by 25 Å, with a dipole correction. Its k-mesh is 3×3 for structures and 3×3 for energies, which are extrapolated from a Gaussian smearing of 0.2 eV. Each energy had a search for lower electronic states. rev-vdW-DF2's also tested for a magnet, and the other methods have spin only where it found one. Free molecules and solids were relaxed in rev-vdW-DF2 too, in cells and meshes of their own, and each method has one cutoff for them and the slab. Atoms count as bonded within 1.22 times the sum of their covalent radii plus 0.1 Å, and hollows of different stacking aren't told apart. Wavenumbers are with the slab held still, so by the reduced mass the stretch of a bond to one of its atoms is too low, by up to about half where that atom is much the lighter.", "search": "The learned potential PET-MAD relaxed 112 starts, which were made by docking it at random sites. It then tried 64 changes to the lowest. Another learned potential relaxed 144 more starts. DFT relaxed 5 of the proposed structures.", "known_errors": ["Against 9 binding energies of H, O and small molecules on Ru, Rh and Ir, derived from measurements, the mean absolute error was 0.33 eV (29% of the mean size) in rev-vdW-DF2, 0.49 (43%) in r²SCAN+rVV10, 0.33 (29%) in optB88-vdW and 0.29 (25%) in RPBE. In rev-vdW-DF2, all of them were too strong. RPBE's error is mostly that of NH₃ and two alkanes, which it binds too weakly or not at all. In rev-vdW-DF2, 7 differences between them of over 0.2 eV (0.61 on average) were 25% off, and 100% had the right sign. So rev-vdW-DF2 missed our pass mark (0.2 eV and 25%, with differences under 50% off and 85% right in sign). Trends between faces are barely tested. No measured case had a halogen, a precursor or a large ligand, or was on Mo or a compound.", "A random 75 early fragments were searched again, about three times as hard and from another seed. In rev-vdW-DF2 that found a state over 0.1 eV lower (3% of a mean formation energy) in 6 of them, by at most 0.8 eV. The larger ones among them had had about 50 to 65 starts on PET-MAD, where later ones have 112."], "adsorption_energy_eV": {"reaction": "CH3CH2CH3(g) → CH3CH2CH3*", "rev-vdW-DF2": -0.38, "r²SCAN+rVV10": -0.47, "optB88-vdW": -0.44, "RPBE": 0.24, "range": "0.71 eV, 186% of their mean size (0.09 eV without RPBE)", "signs": "differ, but only by RPBE's"}, "formation_energy_eV": {"reaction": "3 CH4(g) → CH3CH2CH3* + 2 H2(g)", "rev-vdW-DF2": 0.96, "r²SCAN+rVV10": 1.04, "optB88-vdW": 0.9, "RPBE": 1.84, "range": "0.94 eV, 79% of their mean size (0.14 eV without RPBE)", "signs": "agree"}, "desorption": {"about": "Whole, by detailed balance with an ideal gas, assuming that every collision sticks with no barrier, on 15 sites a nm². It may react sooner. The adsorbate's atoms vibrate harmonically on a rigid slab, with imaginary modes and those under 50 cm⁻¹ raised to that, which understates the entropy of what is loosely bound.", "°C": [200, 300, 400], "rev-vdW-DF2_zero_point_change_on_adsorbing_eV": -0.03, "free_energy_of_adsorption_at_10_Pa_eV": {"rev-vdW-DF2": [0.69, 0.91, 1.13], "r²SCAN+rVV10": [0.6, 0.82, 1.04], "optB88-vdW": [0.63, 0.85, 1.07]}, "log10_rate_constant_per_s": {"rev-vdW-DF2": [11.5, 12.1, 12.4], "r²SCAN+rVV10": [10.5, 11.3, 11.8], "optB88-vdW": [10.8, 11.5, 12.0], "range": [1.0, 0.8, 0.6]}, "unbound_at_this_structure_or_too_weakly_bound_for_a_rate_in": ["RPBE"]}, "in_rev-vdW-DF2": {"bonded": "no bond to the slab", "bonds_to_the_slab_Å": "none, and the nearest contact is 2.31 Å", "own_bonds_Å": {"C1–C5": 1.52, "C5–C8": 1.52}, "bader_charge_e": -0.05, "bader_charges_e": {"C1": 0.02, "C5": 0.06, "C8": 0.02}, "work_function_eV": {"clean": 5.02, "with_it": 4.59}, "largest_move_of_a_slab_atom_Å": 0.02, "wavenumbers_cm-1": "4 50 55 75 102 145 235 288 366 678 854 864 898 1039 1128 1144 1197 1303 1344 1359 1366 1412 1429 1432 1442 2622 2877 2880 2945 2963 2971 3000 3001", "structure_Å": "C1 0.00 0.00 3.59; H2 -0.73 0.49 2.92; H3 -0.04 -1.08 3.41; H4 -0.34 0.19 4.62; C5 1.39 0.56 3.37; H6 2.13 0.04 4.00; H7 1.73 0.32 2.32; C8 1.48 2.07 3.58; H9 1.20 2.34 4.61; H10 2.50 2.45 3.39; H11 0.78 2.60 2.91"}, "run_times": ["a search for a fragment's poses with the learned potential PET-MAD (75 atoms): 293 s on 16 vCPUs (AMD EPYC).", "relaxations with a learned potential, and not DFT (75 atoms): 20 s on one shared H100.", "rev-vdW-DF2 relaxation of a slab, 6 runs (64 to 75 atoms): 78 to 535 s each on 16 vCPUs (AMD EPYC, Intel Xeon).", "rev-vdW-DF2 single point on a slab, with a search for lower electronic states, 3 runs (64 to 75 atoms): 122 to 925 s each on 16 vCPUs (AMD EPYC, Intel Xeon).", "r²SCAN+rVV10 single point on a slab, with a search for lower electronic states, 2 runs (64 to 75 atoms): 151 to 367 s each on 16 vCPUs (AMD EPYC, Intel Xeon).", "optB88-vdW single point on a slab, with a search for lower electronic states, 2 runs (64 to 75 atoms): 45 to 145 s each on 16 vCPUs (AMD EPYC, Intel Xeon).", "RPBE single point on a slab, with a search for lower electronic states, 2 runs (64 to 75 atoms): 29 to 101 s each on 16 vCPUs (AMD EPYC, Intel Xeon).", "rev-vdW-DF2 force constants of an adsorbate by finite differences in the DFT code, 2 runs (75 atoms): 863 to 1,135 s each on 16 vCPUs (AMD EPYC)."]}